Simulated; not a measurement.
{"formula": "MgGaAlTe4", "space_group": "I-4", "property": "effective masses", "method": {"name": "r²SCAN+rVV10 without spin–orbit coupling or phonons, as the bare bands' conductivity masses, averaged over each edge's carriers at 300 K", "program": "The DFT code and BoltzTraP2 26.3.1", "known_error": "In our tests against HSE06 with spin–orbit coupling, r²SCAN's mean masses were 8% off for the electrons of 12 semiconductors and 13% off for the holes of nine, which were mostly too light."}, "notes": ["A carrier's mass is the harmonic mean over directions.", "The distance to the next band is the least at one k-point, among the states within 0.1 eV of the edge.", "Spin–orbit coupling on its heavy atoms can change the masses markedly.", "Spin–orbit coupling splits a degenerate valence top, and can make the holes' density-of-states mass lighter.", "Coordinates of k are in the reciprocal axes of the conventional cell.", "The remaining notes are on the crystal's structure and ground state.", "The gap in r²SCAN+rVV10 is typically 20 to 30% too narrow, by our tests.", "With spin–orbit coupling a gap in r²SCAN+rVV10 is usually too narrow, so it needn't be nearer the real one than the gap without."], "values": {"electron_mass_mₑ": 0.38, "electron_masses_by_direction_mₑ": {"in the ab plane": 0.4, "along c": 0.34}, "electron_density_of_states_mass_mₑ": 0.36, "effective_density_of_conduction_states_at_300_K_per_cm3": 5.5e+18, "conduction_bottom_at": "zone-boundary point k = (0, 0, 1)", "distance_to_the_next_conduction_band_eV": 0.83, "hole_mass_mₑ": 0.92, "hole_masses_by_direction_mₑ": {"in the ab plane": 0.96, "along c": 0.84}, "hole_density_of_states_mass_mₑ": 2.8, "effective_density_of_valence_states_at_300_K_per_cm3": 1.2e+20, "valence_top_at": "Γ", "distance_to_the_next_valence_band_eV": 0.0}, "structure": {"cell": {"a": 6.186, "c": 11.712}, "sites": [["Mg", "2a", 0, 0, 0], ["Ga", "2b", 0, 0, 0.5], ["Al", "2c", 0, 0.5, 0.25], ["Te", "8g", 0.2284, 0.2477, 0.637]], "relaxed_in": "r²SCAN+rVV10", "starting_structure": "a calculated one, made by putting other elements into a structure from the Materials Project or the Crystallography Open Database and relaxing it with the learned potential PET-OMat"}, "ground_state": {"method": "r²SCAN+rVV10", "program": "dft", "energy_above_hull_meV_per_atom": 0, "magnetic_order": "none"}, "notes_on_the_results": {"notes": ["Two bands meet at the valence top."]}, "run_times": {"this_property": ["r²SCAN+rVV10 single point with band energies (7 atoms, 4×4×4 k-mesh, bands at 39 k-points): 10 s on 4 vCPUs (AMD EPYC).", "r²SCAN+rVV10 single point with band energies, 5 runs (7 atoms, 4×4×4 k-mesh): from 9 s (bands at 261 k-points) to 17 s (bands at 320 k-points) on 16 vCPUs (AMD EPYC), summing to 63 s.", "BoltzTraP2, band interpolation and Boltzmann transport (7 atoms, 4 bands, 795 irreducible k-points): 19 s on 4 vCPUs (AMD EPYC).", "Together these used 19 vCPU-minutes."]}}